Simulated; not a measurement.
{"formula": "EuMgZnN2", "space_group": "P3m1", "property": "band gap", "method": {"name": "HSE06, without phonons or spin–orbit coupling", "program": "our DFT code", "known_error": "In our tests on three rock-salt chalcogenides of divalent europium, HSE06's gap was 1 to 1.5 eV narrower than the measured one, and we have no test on its other compounds."}, "notes": ["With divalent europium this gap depends on the code: VASP's is usually about 0.3 eV narrower than our DFT code's.", "HSE06 with spin–orbit coupling isn't set up here for magnets.", "The remaining notes are on the crystal's structure and ground state.", "r²SCAN can make the volume of a compound of divalent Eu 5% too small.", "r²SCAN can choose the wrong magnetic order in a metal."], "caution": "The crystal's structure or ground state is in some doubt; see the notes after the results.", "structure": {"cell": {"a": 3.537, "c": 6.199}, "sites": [["Eu", "1a", 0, 0, 0], ["Mg", "1b", "1/3", "2/3", 0.3777], ["Zn", "1c", "2/3", "1/3", 0.6407], ["N", "1b", "1/3", "2/3", 0.7317], ["N", "1c", "2/3", "1/3", 0.2836]], "relaxed_in": "r²SCAN", "starting_structure": "a calculated one from the Open Quantum Materials Database"}, "values": {"band_gap_eV": 0.52, "gap_type": "direct", "valence_top_at": "Γ", "conduction_bottom_at": "Γ", "least_direct_gap_eV": 0.52, "band_gap_with_spin_orbit_eV": null}, "ground_state": {"method": "r²SCAN", "program": "our DFT code", "energy_above_hull_meV_per_atom": 75, "band_gap_eV": 0.0, "magnetic_order": "ferromagnetic", "kind_of_order_is_decided_in_this_method": false}, "notes_on_the_results": {"notes": ["Both edges belong to the majority spin.", "The structure was relaxed as a metal's, since r²SCAN leaves it no gap.", "The remaining notes are on the crystal's structure and ground state.", "The magnetic order is undecided, since the lowest states are too close to rank with confidence.", "r²SCAN puts europium's filled 4f states too high, which often closes a gap, and then makes its magnetic order unreliable. In that functional the crystal's electrons nearly fill whole bands, so the real one may well be a semiconductor."]}, "run_times": {"this_property": ["Our DFT code, HSE06 single point with band energies, 3 runs (5 atoms, 243 k-points, spin-polarised): from 41 s (bands at 3 k-points) to 65 s (bands at 9 k-points) on 16 vCPUs (Intel Xeon), summing to 2.7 min.", "Our DFT code, PBEsol+U single point, 2 runs (5 atoms, 48 k-points, spin-polarised): 5 to 7 s each on 4 vCPUs (Intel Xeon).", "Our DFT code, PBEsol+U search for the lowest filling of the orbitals (5 atoms, 48 k-points, spin-polarised, light settings): 6 s on 4 vCPUs (Intel Xeon).", "Together these used 45 vCPU-minutes."]}}